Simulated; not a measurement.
{"formula": "Sc4CoAu", "space_group": "C2/c", "property": "Mössbauer parameters", "of": {"nucleus": "197Au"}, "method": {"name": "r²SCAN", "program": "dft", "known_error": "Those of linear gold(I) were 11 to 38% too small, and those of square-planar gold(III) up to 1.9 mm/s off, most of all where the measured one is near zero."}, "notes": ["Spin–orbit coupling is left out, which can move the gradients at and beside Au. In our tests it moved some heavy elements' by next to nothing, and Bi's in Bi₂Se₃ by over half.", "The line was fitted to shifts from −1.47 to +2.45 mm/s, so one outside that range may be further off.", "The remaining notes are on the crystal's structure and ground state.", "r²SCAN puts the magnetic metals Cr, Fe and Co too low in energy beside many of their compounds, so one that has been made can seem unstable, most of all where that element is among its competing phases."], "values": {"sites": {"Au": {"isomer_shift_mm_per_s": null, "quadrupole_splitting_mm_per_s": -2.19, "Vzz_1e21_V_per_m2": -20.4, "asymmetry": 0.3, "Vzz_axis": "towards a neighbouring Sc"}}}, "structure": {"cell": {"a": 7.976, "b": 11.403, "c": 5.545, "beta": 105.09}, "sites": [["Sc", "8f", 0.1056, 0.1664, 0.0411], ["Sc", "8f", 0.2047, 0.4228, 0.4047], ["Co", "4e", 0, 0.0017, 0.25], ["Au", "4e", 0, 0.6336, 0.25]], "relaxed_in": "r²SCAN", "starting_structure": "a calculated one from the Alexandria database"}, "ground_state": {"method": "r²SCAN", "program": "dft", "energy_above_hull_meV_per_atom": 50, "magnetic_order": "none"}, "notes_on_the_results": {"notes": ["The parameters are for atoms at rest. Velocities are for the γ ray of 77.3 keV. The splitting has the sign of eQVzz, for the ground level's tabulated quadrupole moment Q of +547 mb (Stone, IAEA, INDC(NDS)-0833, 2021).", "At Au the isomer shift comes out as +6.53 mm/s.", "By Löwdin's projections in the DFT code, Au's d orbitals hold 9.56 electrons, and dxy + dx²−y² − (dxz + dyz)/2 − dz² is 0.00, with z along the axis of Vzz. These counts move charge from anions to cations, so they compare only between sites with like neighbours, and to about 0.03 electron. A positive imbalance makes Vzz more positive, but uneven p orbitals, which aren't counted, often outweigh it.", "The isomer shift is against a source in Pt, from the density at the nucleus by a straight line that is fitted to the measured shifts of 12 sites. It misses those by nearly a fifth of their range, so the shift isn't given as a value."]}, "run_times": {"this_property": ["r²SCAN single point with electric field gradients (12 atoms, 810 k-points): 3.2 min on 4 vCPUs (Intel Xeon).", "r²SCAN single point with electric field gradients on a coarser k-mesh as a check (12 atoms, 441 k-points): 2.4 min on 4 vCPUs (Intel Xeon).", "r²SCAN single point (12 atoms, 441 k-points): 26 s on 16 vCPUs (AMD EPYC).", "Together these used 29 vCPU-minutes."]}}